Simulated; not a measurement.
{"material": "HfO2 with Al on 6.25% of the cation sites and compensating vacancies on 1.56% of the O sites, as a (001) film at -3% biaxial strain", "series": ["Fluorite oxides with 2 Al on cation sites and 1 anion vacancy, in a cell of 32 formula units, as a (001) film at -3% strain: the host changes", "HfO2 with 2 Al on cation sites and 1 anion vacancy, in a cell of 32 formula units, as a (001) film: the strain changes", "HfO2 with 2 X on cation sites and 1 anion vacancy, in a cell of 32 formula units, as a (001) film at -3% strain: the element X changes"], "method": "Plane-wave PAW DFT in our DFT code, with static nuclei, in a neutral periodic cell of 32 formula units, Hf30Al2O63. Structures were searched with the learned potential PET-MAD, which also proposed the steps, and relaxed on r²SCAN+rVV10's forces at the k-point (¼, ¼, ¼). Values in r²SCAN, PBEsol and LDA are each relaxed again in that functional, on its own lattice, and HSE06's are single points on the r²SCAN+rVV10 structures. Energies, gaps and charges are taken on four k-points that include Γ, after a search for lower electronic states, which also tries spin in the main method, and in the others if the gap is narrow. A gap is between the last filled and the first empty level there, a defect's included. The smooth cutoff is centred at 570 eV, or 510 eV in HSE06. The film is a bulk cell with no surfaces, whose plane is held at this strain from the same composition's stress-free polar phase (positive is tensile). It can stretch and shear out of that plane. The polar phase's long axis is a, its polar and spacer layers alternate along b, and its polar axis is c. Space groups are those of the pure oxides. Each phase was tested for a plateau by relaxing its atoms further, towards 0.001 eV/Å, and then its cell if they moved, and any fall of over 0.5 meV per formula unit was kept. The cations are in one fixed quasi-random arrangement. Coordinations are Hoppe's effective ones, with their weighted bond lengths. PET-MAD tried each compensating vacancy or guest anion on each site in turn, separately in each stress-free phase. The search for the tetragonal phase leans against forms in which Hf and Zr lose their eighth bond, and of two searches for a sevenfold phase, one that keeps it whole is preferred to one that half collapses. Each rival phase is clamped to the same plane, in the lowest of the orientations that fit it best. The polar phase has the film's named orientation, and is listed again in its own lowest one, which is the fair match for its rivals. Lattices are in the first one's axes. The orientations that are tried follow the pure phase's shape and symmetry, so with dopants or vacancies an untried one can lie lower. The other methods keep the main one's orientations, which needn't be their lowest, as the functionals differ in how far they favour a denser one. A phase that wasn't found may last in an orientation that fits less well. Two cells' levels are lined up by the mean electrostatic potential at their O atoms. There is no vibrational, surface or interface energy.", "known_errors": ["The checks against measurements give mean differences, for r²SCAN+rVV10 unless another method is named. Our marks were set beforehand. A value's is in brackets, and changes between compositions or stresses have to be within 50% of their size, with 80% going the right way.", "The polar phase's lattice constants, against measured ones of HfO2 with Ce, Y or Zr and of ZrO2: 0.6% off on 16 values (mark 1%). This met our marks.", "The HSE06 gap, against a film of Hf0.5Zr0.5O2: 6% too high on 1 value (mark 10%). This met our marks.", "The tetragonal phase's energy over the monoclinic's at 0 K, against the heats of that change in hot HfO2 and ZrO2: 28% too high on 2 values (mark 30%); the change is 98% off. This missed our marks.", "Whether the dopants with which one lab found a high remanent polarisation (Y, La, Sr, Ba, Nd, Sm and Er) favour polar over monoclinic HfO2, at 6.25%, more than those with a low one (Al, Ga, In, Mg, Co and Ni): 42 of 42 pairs go the right way. This met our marks. The order within either group wasn't tested.", "Which way HfO2's phases move with more Y, Sr, Ba, Mg or Ce, against experiment: 5 of 6 go the right way. This met our marks. The wrong one is Mg's.", "Other dopants weren't checked, nor the effects of vacancies or strain.", "VASP's r²SCAN+rVV10 differs by 6% on 23 energies (of 36 meV per formula unit on average).", "In undoped crystals, on 33 energies (of 47 meV per formula unit on average), the differences from the RPA are 6% for r²SCAN+rVV10, 33% for r²SCAN, 13% for PBEsol, 35% for LDA and 50% for HSE06.", "A doped cell's stress-free phases are searched twice, the second time harder. So a lower form may remain.", "Another quasi-random arrangement of the dopants changed 84 energies between phases by 24% on average, and 28 meV per formula unit at most."], "doubts": ["Some of these results are doubtful; see the notes after them."], "energy_over_the_polar_phase_meV_per_formula_unit": {"monoclinic (P2₁/c)": {"r²SCAN+rVV10": -37.0, "r²SCAN": -52.3, "PBEsol": -49.9, "LDA": -38.3, "HSE06": -57.9, "methods_agree_on_the_sign": "yes"}, "antipolar orthorhombic (Pbca)": {"r²SCAN+rVV10": -69.9, "r²SCAN": -59.9, "PBEsol": -64.6, "LDA": -71.2, "HSE06": -70.0, "methods_agree_on_the_sign": "yes"}, "tetragonal (P4₂/nmc)": {"r²SCAN+rVV10": -3.2, "r²SCAN": -3.8, "PBEsol": -2.0, "LDA": -5.6, "HSE06": -14.7, "methods_agree_on_the_sign": "too close to tell"}, "non-polar orthorhombic (Pbcn)": {"r²SCAN+rVV10": -14.1, "r²SCAN": -53.6, "PBEsol": -12.5, "LDA": 39.1, "HSE06": -83.8, "methods_agree_on_the_sign": "no"}, "best-oriented polar": {"r²SCAN+rVV10": -57.6, "r²SCAN": -54.9, "PBEsol": -55.3, "LDA": -58.8, "HSE06": -68.2, "methods_agree_on_the_sign": "yes"}}, "lowest_of_these": {"r²SCAN+rVV10": "antipolar", "r²SCAN": "antipolar", "PBEsol": "antipolar", "LDA": "antipolar", "HSE06": "Pbcn"}, "changes": {"from": "HfO2 with Al on 6.25% of the cation sites and compensating vacancies on 1.56% of the O sites, as a (001) film at 0% biaxial strain", "the monoclinic (P2₁/c) phase's energy over that of the polar phase in the film's named orientation, in meV per formula unit": {"r²SCAN+rVV10": -6.2, "r²SCAN": -8.5, "PBEsol": -3.4, "LDA": -1.1, "HSE06": -7.1, "methods_agree_on_the_sign": "too close to tell"}, "the antipolar orthorhombic (Pbca) phase's energy over that of the polar phase in the film's named orientation, in meV per formula unit": {"r²SCAN+rVV10": -68.0, "r²SCAN": -65.3, "PBEsol": -65.2, "LDA": -69.0, "HSE06": -79.8, "methods_agree_on_the_sign": "yes"}, "the tetragonal (P4₂/nmc) phase's energy over that of the polar phase in the film's named orientation, in meV per formula unit": {"r²SCAN+rVV10": -28.6, "r²SCAN": -28.1, "PBEsol": -27.7, "LDA": -29.5, "HSE06": -35.7, "methods_agree_on_the_sign": "yes", "note": "In the other case the tetragonal cell has lost many of its eighth bonds."}, "the non-polar orthorhombic (Pbcn) phase's energy over that of the polar phase in the film's named orientation, in meV per formula unit": {"r²SCAN+rVV10": -86.2, "r²SCAN": -90.1, "PBEsol": -80.2, "HSE06": -91.9, "methods_agree_on_the_sign": "yes among these, but there is no value in LDA", "note": "The other case's record lists a doubt on this."}, "the best-oriented polar phase's energy over that of the polar phase in the film's named orientation, in meV per formula unit": {"r²SCAN+rVV10": -57.6, "r²SCAN": -54.9, "PBEsol": -55.3, "LDA": -58.8, "HSE06": -68.2, "methods_agree_on_the_sign": "yes"}, "the polar phase's gap, in eV": {"r²SCAN+rVV10": 0.13, "r²SCAN": 0.1, "PBEsol": 0.09, "LDA": 0.12, "HSE06": 0.14, "methods_agree_on_the_sign": "yes"}, "the polar phase's last filled and first empty levels, in eV": {"HSE06": [0.15, 0.3]}}, "phases": {"polar orthorhombic (Pca2₁)": {"search": "PET-MAD relaxed 17 starts, of which 17 kept this phase, and r²SCAN+rVV10 refined 1.", "r²SCAN+rVV10": {"a_b_c_A": [5.066, 4.848, 5.129], "angles_deg": [90.5, 90.5, 90.0], "volume_per_cation_site_A3": 31.49, "by_element": {"Al": {"coordination": 5.4, "bond_A": 1.91, "bader_charge_e": 2.6}, "Hf": {"coordination": 6.7, "bond_A": 2.103, "bader_charge_e": 2.72}, "O": {"coordination": 3.4, "bond_A": 2.088, "bader_charge_e": -1.38}}, "mean_anion_shifts_from_fluorite_A": {"tetragonal_along_a": 0.324, "polar_along_c": 0.264, "antipolar_along_c": 0.271}, "mean_stress_in_the_plane_GPa": -15.1, "rms_shift_from_the_pure_phase_A": 0.15}, "r²SCAN": {"a_b_c_A": [5.086, 4.86, 5.14], "angles_deg": [90.5, 90.5, 90.0]}, "PBEsol": {"a_b_c_A": [5.062, 4.848, 5.13], "angles_deg": [90.5, 90.6, 90.0]}, "LDA": {"a_b_c_A": [5.012, 4.81, 5.091], "angles_deg": [90.5, 90.6, 90.0]}, "gap_eV": {"r²SCAN+rVV10": 4.39, "r²SCAN": 4.4, "PBEsol": 3.87, "LDA": 3.88, "HSE06": 5.54}, "lowest_sites_found": [{"what": "anion vacancy", "bonded_sites": ["Al", "Hf", "Hf"], "nearest_dopant_A": 2.1}]}, "monoclinic (P2₁/c)": {"search": "PET-MAD relaxed 20 starts, of which 20 kept this phase, and r²SCAN+rVV10 refined 4.", "r²SCAN+rVV10": {"a_b_c_A": [5.066, 4.848, 5.37], "angles_deg": [97.4, 90.2, 90.0], "volume_per_cation_site_A3": 32.69, "by_element": {"Al": {"coordination": 5.3, "bond_A": 1.911, "bader_charge_e": 2.59}, "Hf": {"coordination": 6.5, "bond_A": 2.094, "bader_charge_e": 2.71}, "O": {"coordination": 3.3, "bond_A": 2.082, "bader_charge_e": -1.37}}, "mean_stress_in_the_plane_GPa": -13.0}, "r²SCAN": {"a_b_c_A": [5.086, 4.86, 5.394], "angles_deg": [97.5, 90.2, 90.0]}, "PBEsol": {"a_b_c_A": [5.062, 4.848, 5.375], "angles_deg": [97.7, 90.2, 90.0]}, "LDA": {"a_b_c_A": [5.012, 4.81, 5.327], "angles_deg": [97.8, 90.2, 90.0]}, "gap_eV": {"r²SCAN+rVV10": 4.3, "r²SCAN": 4.37, "PBEsol": 3.84, "LDA": 3.79, "HSE06": 5.46}, "last_filled_and_first_empty_levels'_shifts_from_the_polar_phase_eV": {"HSE06": [-0.05, -0.12]}, "lowest_sites_found": [{"what": "anion vacancy", "bonded_sites": ["Al", "Hf", "Hf"], "nearest_dopant_A": 2.0}]}, "antipolar orthorhombic (Pbca)": {"search": "PET-MAD relaxed 18 starts, of which 18 kept this phase, and r²SCAN+rVV10 refined 1.", "r²SCAN+rVV10": {"a_b_c_A": [5.066, 4.848, 5.23], "angles_deg": [90.3, 90.2, 90.0], "volume_per_cation_site_A3": 32.12, "by_element": {"Al": {"coordination": 5.7, "bond_A": 1.957, "bader_charge_e": 2.6}, "Hf": {"coordination": 6.7, "bond_A": 2.12, "bader_charge_e": 2.72}, "O": {"coordination": 3.4, "bond_A": 2.107, "bader_charge_e": -1.38}}, "mean_stress_in_the_plane_GPa": -3.3}, "r²SCAN": {"a_b_c_A": [5.086, 4.86, 5.241], "angles_deg": [90.2, 90.2, 90.0]}, "PBEsol": {"a_b_c_A": [5.062, 4.848, 5.232], "angles_deg": [90.2, 90.2, 90.0]}, "LDA": {"a_b_c_A": [5.012, 4.81, 5.191], "angles_deg": [90.2, 90.2, 90.0]}, "gap_eV": {"r²SCAN+rVV10": 4.14, "r²SCAN": 4.22, "PBEsol": 3.69, "LDA": 3.64, "HSE06": 5.26}, "last_filled_and_first_empty_levels'_shifts_from_the_polar_phase_eV": {"HSE06": [-0.09, -0.38]}, "lowest_sites_found": [{"what": "anion vacancy", "bonded_sites": ["Al", "Hf", "Hf", "Hf"], "nearest_dopant_A": 2.2}]}, "tetragonal (P4₂/nmc)": {"search": "PET-MAD relaxed 17 starts, of which 17 kept this phase, and r²SCAN+rVV10 refined 1.", "r²SCAN+rVV10": {"a_b_c_A": [5.066, 4.848, 5.234], "angles_deg": [89.2, 89.3, 90.0], "volume_per_cation_site_A3": 32.14, "by_element": {"Al": {"coordination": 4.0, "bond_A": 1.775, "bader_charge_e": 2.58}, "Hf": {"coordination": 6.5, "bond_A": 2.109, "bader_charge_e": 2.72}, "O": {"coordination": 3.1, "bond_A": 2.082, "bader_charge_e": -1.38}}, "mean_stress_in_the_plane_GPa": -10.1, "rms_shift_from_the_pure_phase_A": 0.33, "share_of_Hf_and_Zr_with_eight_bonds_of_those_that_vacancies_allow": 0.42}, "r²SCAN": {"a_b_c_A": [5.086, 4.86, 5.252], "angles_deg": [89.2, 89.3, 90.0]}, "PBEsol": {"a_b_c_A": [5.062, 4.848, 5.23], "angles_deg": [89.3, 89.3, 90.0]}, "LDA": {"a_b_c_A": [5.012, 4.81, 5.178], "angles_deg": [89.4, 89.3, 90.0]}, "gap_eV": {"r²SCAN+rVV10": 4.68, "r²SCAN": 4.71, "PBEsol": 4.12, "LDA": 4.09, "HSE06": 5.84}, "last_filled_and_first_empty_levels'_shifts_from_the_polar_phase_eV": {"HSE06": [-0.18, 0.11]}, "lowest_sites_found": [{"what": "anion vacancy", "bonded_sites": ["Al", "Hf", "Hf", "Hf"], "nearest_dopant_A": 2.1}]}, "non-polar orthorhombic (Pbcn)": {"search": "PET-MAD relaxed 17 starts, of which 17 kept this phase, and r²SCAN+rVV10 refined 1.", "r²SCAN+rVV10": {"a_b_c_A": [5.066, 4.848, 5.736], "angles_deg": [89.5, 89.8, 90.0], "volume_per_cation_site_A3": 35.22, "by_element": {"Al": {"coordination": 5.3, "bond_A": 1.892, "bader_charge_e": 2.6}, "Hf": {"coordination": 5.7, "bond_A": 2.065, "bader_charge_e": 2.73}, "O": {"coordination": 2.9, "bond_A": 2.052, "bader_charge_e": -1.38}}, "mean_stress_in_the_plane_GPa": -5.5}, "r²SCAN": {"a_b_c_A": [5.086, 4.86, 5.759], "angles_deg": [89.5, 89.8, 90.0]}, "PBEsol": {"a_b_c_A": [5.062, 4.848, 5.742], "angles_deg": [89.5, 89.8, 90.0]}, "LDA": {"a_b_c_A": [5.012, 4.81, 5.651], "angles_deg": [89.5, 89.5, 90.0]}, "gap_eV": {"r²SCAN+rVV10": 4.3, "r²SCAN": 4.38, "PBEsol": 3.99, "LDA": 4.04, "HSE06": 5.52}, "last_filled_and_first_empty_levels'_shifts_from_the_polar_phase_eV": {"HSE06": [-0.43, -0.45]}, "lowest_sites_found": [{"what": "anion vacancy", "bonded_sites": ["Al", "Hf", "Hf"], "nearest_dopant_A": 2.0}]}, "best-oriented polar": {"search": "PET-MAD relaxed 18 starts, of which 18 kept this phase, and r²SCAN+rVV10 refined 1.", "r²SCAN+rVV10": {"a_b_c_A": [5.066, 4.848, 5.276], "angles_deg": [90.0, 90.2, 90.0], "volume_per_cation_site_A3": 32.4, "by_element": {"Al": {"coordination": 5.1, "bond_A": 1.906, "bader_charge_e": 2.6}, "Hf": {"coordination": 6.6, "bond_A": 2.115, "bader_charge_e": 2.72}, "O": {"coordination": 3.3, "bond_A": 2.099, "bader_charge_e": -1.38}}, "mean_stress_in_the_plane_GPa": -4.8}, "r²SCAN": {"a_b_c_A": [5.086, 4.86, 5.296], "angles_deg": [90.0, 90.2, 90.0]}, "PBEsol": {"a_b_c_A": [5.062, 4.848, 5.273], "angles_deg": [90.0, 90.3, 90.0]}, "LDA": {"a_b_c_A": [5.012, 4.81, 5.223], "angles_deg": [90.0, 90.4, 90.0]}, "gap_eV": {"r²SCAN+rVV10": 4.22, "r²SCAN": 4.27, "PBEsol": 3.74, "LDA": 3.7, "HSE06": 5.36}, "last_filled_and_first_empty_levels'_shifts_from_the_polar_phase_eV": {"HSE06": [-0.19, -0.37]}}}, "r²SCAN+rVV10_structure_of_the_polar_phase": {"cell_A": [[10.132, 0.0, 0.0], [0.0, 9.697, 0.0], [-0.098, -0.085, 10.257]], "fractional_positions": {"Al": "0.9989 0.0113 0.0065; 0.2169 0.4939 0.2697", "Hf": "0.0170 0.0084 0.5017; 0.9834 0.2385 0.2496; 0.9869 0.2340 0.7602; 0.0234 0.5093 0.0069; 0.0147 0.5065 0.5013; 0.9974 0.7453 0.2484; 0.9832 0.7441 0.7510; 0.2301 0.0116 0.2434; 0.2440 0.0086 0.7450; 0.2607 0.2451 0.0085; 0.2669 0.2395 0.4996; 0.2316 0.5119 0.7468; 0.2695 0.7316 0.0149; 0.2646 0.7318 0.4870; 0.5111 0.0138 0.9962; 0.5164 0.0085 0.4960; 0.4796 0.2493 0.2494; 0.4830 0.2463 0.7507; 0.5239 0.5124 0.9951; 0.5156 0.5106 0.4933; 0.4879 0.7378 0.2475; 0.4785 0.7394 0.7423; 0.7316 0.0118 0.2455; 0.7322 0.0107 0.7496; 0.7666 0.2393 0.9995; 0.7671 0.2389 0.5010; 0.7397 0.5109 0.2486; 0.7352 0.5122 0.7481; 0.7751 0.7472 0.9997; 0.7675 0.7395 0.4969", "O": "0.1249 0.1488 0.1284; 0.1192 0.1432 0.3781; 0.1350 0.1479 0.6314; 0.1151 0.0964 0.8902; 0.0658 0.4112 0.1904; 0.1859 0.4097 0.4336; 0.0621 0.4105 0.6851; 0.1828 0.4074 0.9205; 0.1491 0.6282 0.1376; 0.1179 0.6342 0.3730; 0.1291 0.6485 0.6241; 0.1239 0.6603 0.8824; 0.0837 0.8959 0.1301; 0.1738 0.8983 0.4065; 0.0719 0.9101 0.6795; 0.3776 0.1078 0.1246; 0.3680 0.0982 0.3730; 0.3823 0.1024 0.6248; 0.3617 0.1176 0.8741; 0.3106 0.3533 0.1876; 0.4383 0.3317 0.4363; 0.3151 0.3405 0.6800; 0.4360 0.3403 0.9373; 0.3985 0.6171 0.1101; 0.3628 0.5917 0.3573; 0.3779 0.5998 0.6167; 0.3720 0.6050 0.8703; 0.3234 0.8438 0.1797; 0.4343 0.8314 0.4290; 0.3140 0.8381 0.6632; 0.3864 0.8663 0.9089; 0.6267 0.1507 0.1221; 0.6191 0.1487 0.3721; 0.6299 0.1485 0.6241; 0.6151 0.1480 0.8744; 0.5667 0.4174 0.1823; 0.6883 0.4137 0.4338; 0.5649 0.4171 0.6817; 0.6929 0.4148 0.9288; 0.6442 0.6487 0.1232; 0.6212 0.6459 0.3722; 0.6278 0.6508 0.6209; 0.6205 0.6553 0.8720; 0.5670 0.9097 0.1705; 0.6831 0.9108 0.4263; 0.5624 0.9133 0.6803; 0.6737 0.9098 0.9292; 0.8828 0.0946 0.1195; 0.8694 0.0980 0.3746; 0.8830 0.1005 0.6265; 0.8635 0.1049 0.8759; 0.8144 0.3338 0.1822; 0.9359 0.3326 0.4343; 0.8175 0.3340 0.6887; 0.9442 0.3318 0.9417; 0.8917 0.6077 0.1265; 0.8725 0.6028 0.3743; 0.8788 0.6017 0.6252; 0.8749 0.6048 0.8777; 0.8248 0.8409 0.1841; 0.9364 0.8365 0.4306; 0.8153 0.8389 0.6785; 0.9378 0.8559 0.9253"}}, "notes_on_the_results": {"doubts": ["The cell that is listed as tetragonal is so only on average. It has distorted with the cell's own period, and only 42% of the Hf and Zr that could have eight bonds keep them. An undistorted tetragonal phase would lie higher."]}, "run_times": ["one phase's search with PET-MAD, and its r²SCAN+rVV10 relaxations in our DFT code, 10 runs (95 atoms): 638 to 3,244 s each on 4 vCPUs (AMD EPYC).", "tighter r²SCAN+rVV10 relaxations of the phases in our DFT code, 7 runs (95 atoms): 61 to 130 s each on 8 vCPUs (AMD EPYC, AMD EPYC 9755, Intel Xeon).", "one phase's r²SCAN+rVV10 relaxations in our DFT code as a clamped film, with starts and steps from PET-MAD, 6 runs (95 atoms): 154 to 355 s each on 8 vCPUs (AMD EPYC, Intel Xeon).", "r²SCAN+rVV10 single points in our DFT code, with a search for lower electronic states and Bader charges (95 atoms): 5,051 s on 8 vCPUs (Intel Xeon).", "the phases, bands and saddle relaxed again in r²SCAN, in our DFT code, with steps from PET-MAD (95 atoms): 3,036 s on 8 vCPUs (AMD EPYC).", "tighter r²SCAN relaxations of the phases in our DFT code (95 atoms): 523 s on 8 vCPUs (Intel Xeon).", "r²SCAN single points in our DFT code, with a search for lower electronic states (95 atoms): 829 s on 8 vCPUs (AMD EPYC).", "the phases, bands and saddle relaxed again in PBEsol, in our DFT code, with steps from PET-MAD (95 atoms): 5,515 s on 8 vCPUs (Intel Xeon).", "tighter PBEsol relaxations of the phases in our DFT code (95 atoms): 643 s on 8 vCPUs (Intel Xeon).", "PBEsol single points in our DFT code, with a search for lower electronic states (95 atoms): 158 s on 8 vCPUs (AMD EPYC).", "the phases, bands and saddle relaxed again in LDA, in our DFT code, with steps from PET-MAD (95 atoms): 1,854 s on 8 vCPUs (AMD EPYC).", "tighter LDA relaxations of the phases in our DFT code (95 atoms): 395 s on 8 vCPUs (Intel Xeon).", "LDA single points in our DFT code, with a search for lower electronic states (95 atoms): 259 s on 8 vCPUs (Intel Xeon).", "HSE06 single points in our DFT code, with a search for lower electronic states (95 atoms): 3,548 s on 16 vCPUs (AMD EPYC)."]}